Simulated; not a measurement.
{"material": "ScP on Si(001)", "family": "metallic compounds on silicon and germanium", "design": {"semiconductor": "Si", "face": "(001)", "contact": "ScP"}, "name": "ScP on Si(001)", "semiconductor": "Si", "semiconductor_face": "(001)", "contact": "ScP", "contact_structure": "relaxed from COD 2310238", "contact_space_group": "Fm-3m", "spin": "none, so any magnetic order is left out", "terminating_element": null, "segregated_element": null, "method": "Periodic cells of alternating semiconductor and contact, each with two interfaces and its own orientation of the contact, which takes the strain. The learned potential PET-MAD chose each cell's endings and arrangement. Our DFT code then relaxed all but the semiconductor's middle in r²SCAN (PAW, 480 eV). A barrier joins r²SCAN's Fermi level to the bulk's HSE06 band edges through the electrostatic potential in that middle, with spin–orbit coupling in the valence edge. It and the interface energy are means of the cell's two interfaces. The interface energy is against the bulk semiconductor and the strained contact, whose strain energy is the learned potential's, at the chemical potentials given, which are in the middle of any range that is left free, and against the pure element for any added atoms. That with no reservoir has each cell at the potentials that favour it least, of those that the two crystals allow. A relaxation has settled once its forces are under 0.12 eV/Å and the next step promises under 0.03 eV, or once they are under 0.35 eV/Å and two steps have gained under 0.03 eV.", "check_against_measurements": {"summary": "This method failed its comparison with measurements on such contacts. Against published barriers of 12 compound contacts on Si and Ge, half of them sputtered nitrides and most with one reading, it was 0.30 eV off (root mean square). The difference between two contacts was 0.36 eV off, which is worse than the 0.26 eV of predicting none, and had the right sign in only 7 of 18 pairs that differ by 0.2 eV or more. Three of the nitrides, including the worst miss, had an amorphous layer at the interface, which the calculation lacks, but it fails without them too. SiGe and interface energies are unchecked. So these values are this method's, and aren't known to be a real contact's.", "properties": {}}, "notes": ["every interface is clean and at 0 K; the search lets the outer 3 to 4 Å of each crystal mix, which for a reactive metal can take up most or all of the contact, as that may be only 11 Å thick", "the search is short and can miss the lowest arrangement, and the barriers have no image lowering or band bending", "the k-mesh is shifted to leave out the zone's centre, so states at a band's very edge aren't sampled; a negative barrier means that the Fermi level lies in the band, and its size is rough", "VASP supplied the band edges' small steps from the k-mesh to the true extrema, and the spin–orbit shift"], "caution": "Some of these results are doubtful; see the notes after them.", "electron_barrier_eV": 0.29, "hole_barrier_eV": 0.83, "hse06_band_gap_eV": 1.12, "interface_energy_J_per_m2": 1.25, "interface_energy_with_no_reservoir_J_per_m2": 1.64, "values_are": "means over the cells", "cells_without_a_result": 0, "barrier_standard_error_eV": 0.11, "barrier_standard_error_is": "from these cells' scatter", "chemical_potentials_against_the_elements_eV": {"Si": 0.0, "Sc": -1.71, "P": -1.71}, "cells": [{"contact_face": "(100)", "contact_strains_percent": [2.3, 2.3], "area_angstrom2": 59.2, "formula": "P24Sc24Si68", "electron_barrier_eV": 0.06, "hole_barrier_eV": 1.06, "interface_energy_J_per_m2": 1.18, "k_mesh": [4, 4, 1], "largest_force_eV_per_angstrom": 0.042, "relaxation_settled": true, "thickest_mixed_layer_angstrom": 0.0, "contact_atoms": 48, "contact_atoms_over_3.6_angstrom_from_the_semiconductors": 36, "structure_from_the_learned_potential": {"lattice_angstrom": [[7.693, 0.0, 0.0], [0.0, 7.693, 0.0], [1.956, -1.98, 39.327]], "species": ["P", "P", "P", "P", "Sc", "Sc", "Sc", "Sc", "Sc", "Sc", "Sc", "Sc", "P", "P", "P", "P", "Si", "Si", "Si", "Si", "Si", "Si", "Si", "Si", "Si", "Si", "Si", "Si", "Si", "Si", "Si", "Si", "Si", "Si", "Si", "Si", "Si", "Si", "Si", "Si", "Si", "Si", "Si", "Si", "Si", "Si", "Si", "Si", "Si", "Si", "Si", "Si", "Si", "Si", "Si", "Si", "Si", "Si", "Si", "Si", "Si", "Si", "Si", "Si", "Si", "Si", "Si", "Si", "Si", "Si", "Si", "Si", "Si", "Si", "Si", "Si", "Si", "Si", "Si", "Si", "Si", "Si", "Si", "Si", "P", "P", "P", "P", "Sc", "Sc", "Sc", "Sc", "Sc", "Sc", "Sc", "Sc", "P", "P", "P", "P", "Sc", "P", "Sc", "P", "Sc", "P", "Sc", "P", "Sc", "P", "Sc", "P", "Sc", "P", "Sc", "P"], "cartesian_positions_angstrom": [[5.771, 5.811, -16.419], [5.771, 1.965, -16.419], [1.925, 1.964, -16.39], [1.925, 5.81, -16.39], [7.675, 3.886, -16.416], [7.675, 0.04, -16.413], [3.872, 0.04, -16.412], [3.872, 3.886, -16.415], [5.772, 5.819, -13.909], [5.772, 1.972, -13.909], [1.927, 1.964, -13.895], [1.927, 5.81, -13.895], [0.019, 3.892, -13.591], [0.019, 0.045, -13.59], [3.831, 0.045, -13.589], [3.831, 3.891, -13.589], [6.999, 7.696, -11.451], [6.999, 3.85, -11.451], [4.553, 7.696, -11.45], [4.553, 3.849, -11.45], [7.598, 1.927, -10.211], [7.599, 5.773, -10.212], [3.95, 1.926, -10.213], [3.95, 5.772, -10.213], [1.928, 1.923, -8.96], [1.928, 5.77, -8.962], [5.773, 1.934, -8.734], [5.773, 5.78, -8.735], [1.926, 3.847, -7.557], [1.926, 7.692, -7.556], [5.771, 3.855, -7.406], [5.771, 0.008, -7.406], [3.819, 3.847, -6.12], [3.82, 0.001, -6.121], [0.031, 3.847, -6.121], [0.031, 0.001, -6.122], [3.846, 5.77, -4.76], [3.846, 1.923, -4.76], [0.0, 5.77, -4.76], [0.0, 1.923, -4.76], [5.77, 1.923, -3.4], [5.77, 5.77, -3.4], [1.923, 1.923, -3.4], [1.923, 5.77, -3.4], [5.77, 3.846, -2.04], [5.77, 7.693, -2.04], [1.923, 3.846, -2.04], [1.923, 7.693, -2.04], [0.0, 0.0, -0.68], [0.0, 3.846, -0.68], [3.846, 0.0, -0.68], [3.846, 3.846, -0.68], [0.0, 1.923, 0.68], [0.0, 5.77, 0.68], [3.846, 1.923, 0.68], [3.846, 5.77, 0.68], [1.923, 5.77, 2.04], [1.923, 1.923, 2.04], [5.77, 5.77, 2.04], [5.77, 1.923, 2.04], [1.923, 7.693, 3.4], [1.923, 3.846, 3.4], [5.77, 7.693, 3.4], [5.77, 3.846, 3.4], [3.846, 3.846, 4.76], [3.846, 0.0, 4.76], [0.0, 3.846, 4.76], [0.0, 0.0, 4.76], [3.848, 5.769, 6.065], [3.844, 1.922, 6.18], [7.694, 5.769, 6.065], [7.689, 1.922, 6.179], [1.925, 5.765, 7.388], [5.771, 5.765, 7.388], [5.766, 1.919, 7.587], [1.919, 1.919, 7.586], [5.764, 7.594, 8.854], [5.765, 3.934, 8.853], [1.919, 3.934, 8.853], [1.918, 7.594, 8.853], [7.689, 4.539, 10.088], [3.842, 4.539, 10.088], [3.841, 6.99, 10.09], [7.687, 6.991, 10.089], [3.877, 0.006, 12.23], [0.03, 3.82, 12.228], [0.03, 0.006, 12.229], [3.877, 3.82, 12.228], [1.953, 1.913, 12.524], [5.799, 1.913, 12.524], [1.958, 5.758, 12.546], [5.804, 5.758, 12.546], [0.028, 7.66, 15.047], [3.874, 7.66, 15.05], [0.028, 3.856, 15.048], [3.874, 3.856, 15.05], [1.95, 1.913, 15.022], [5.796, 1.913, 15.022], [1.952, 5.759, 15.056], [5.798, 5.759, 15.056], [1.956, 5.756, 17.685], [0.031, 7.682, 17.646], [1.956, 1.91, 17.673], [0.031, 3.831, 17.647], [5.802, 5.756, 17.685], [3.878, 7.682, 17.651], [5.801, 1.91, 17.673], [3.878, 3.831, 17.651], [0.034, 3.832, 20.279], [5.801, 5.755, 20.316], [0.034, 7.68, 20.279], [5.801, 1.909, 20.31], [3.881, 3.831, 20.289], [1.959, 5.755, 20.316], [3.881, 7.679, 20.289], [1.959, 1.909, 20.31]]}, "structure_relaxed_in_r2scan": {"lattice_angstrom": [[7.693, 0.0, 0.0], [0.0, 7.693, 0.0], [1.951, -1.97, 39.336]], "species": ["P", "P", "P", "P", "Sc", "Sc", "Sc", "Sc", "Sc", "Sc", "Sc", "Sc", "P", "P", "P", "P", "Si", "Si", "Si", "Si", "Si", "Si", "Si", "Si", "Si", "Si", "Si", "Si", "Si", "Si", "Si", "Si", "Si", "Si", "Si", "Si", "Si", "Si", "Si", "Si", "Si", "Si", "Si", "Si", "Si", "Si", "Si", "Si", "Si", "Si", "Si", "Si", "Si", "Si", "Si", "Si", "Si", "Si", "Si", "Si", "Si", "Si", "Si", "Si", "Si", "Si", "Si", "Si", "Si", "Si", "Si", "Si", "Si", "Si", "Si", "Si", "Si", "Si", "Si", "Si", "Si", "Si", "Si", "Si", "P", "P", "P", "P", "Sc", "Sc", "Sc", "Sc", "Sc", "Sc", "Sc", "Sc", "P", "P", "P", "P", "Sc", "P", "Sc", "P", "Sc", "P", "Sc", "P", "Sc", "P", "Sc", "P", "Sc", "P", "Sc", "P"], "cartesian_positions_angstrom": [[5.772, 5.805, -16.418], [5.773, 1.96, -16.418], [1.927, 1.96, -16.387], [1.926, 5.806, -16.387], [7.705, 3.883, -16.451], [7.705, 0.037, -16.441], [3.839, 0.035, -16.44], [3.839, 3.881, -16.451], [5.77, 5.813, -13.932], [5.77, 1.964, -13.932], [1.924, 1.962, -13.876], [1.923, 5.81, -13.876], [0.014, 3.886, -13.634], [0.016, 0.041, -13.632], [3.831, 0.038, -13.63], [3.833, 3.885, -13.632], [6.996, 7.695, -11.485], [6.998, 3.849, -11.486], [4.548, 7.698, -11.485], [4.547, 3.851, -11.486], [7.611, 1.925, -10.225], [7.611, 5.771, -10.226], [3.934, 1.927, -10.226], [3.934, 5.773, -10.226], [1.926, 1.923, -8.949], [1.926, 5.77, -8.95], [5.772, 1.93, -8.752], [5.772, 5.776, -8.753], [1.925, 3.847, -7.559], [1.925, 7.693, -7.558], [5.771, 3.852, -7.422], [5.771, 0.006, -7.422], [3.818, 3.847, -6.125], [3.818, 0.001, -6.125], [0.031, 3.847, -6.125], [0.031, 0.0, -6.125], [3.846, 5.77, -4.76], [3.846, 1.923, -4.76], [0.0, 5.77, -4.76], [0.0, 1.923, -4.76], [5.77, 1.923, -3.4], [5.77, 5.77, -3.4], [1.923, 1.923, -3.4], [1.923, 5.77, -3.4], [5.77, 3.846, -2.04], [5.77, 7.693, -2.04], [1.923, 3.846, -2.04], [1.923, 7.693, -2.04], [0.0, 0.0, -0.68], [0.0, 3.846, -0.68], [3.846, 0.0, -0.68], [3.846, 3.846, -0.68], [0.0, 1.923, 0.68], [0.0, 5.77, 0.68], [3.846, 1.923, 0.68], [3.846, 5.77, 0.68], [1.923, 5.77, 2.04], [1.923, 1.923, 2.04], [5.77, 5.77, 2.04], [5.77, 1.923, 2.04], [1.923, 7.693, 3.4], [1.923, 3.846, 3.4], [5.77, 7.693, 3.4], [5.77, 3.846, 3.4], [3.846, 3.846, 4.76], [3.846, 0.0, 4.76], [0.0, 3.846, 4.76], [0.0, 0.0, 4.76], [3.85, 5.769, 6.08], [3.846, 1.923, 6.173], [7.696, 5.769, 6.08], [7.692, 1.923, 6.173], [1.927, 5.768, 7.405], [5.774, 5.768, 7.405], [5.769, 1.921, 7.57], [1.922, 1.921, 7.569], [5.769, 7.615, 8.865], [5.77, 3.921, 8.863], [1.925, 3.92, 8.863], [1.923, 7.614, 8.865], [7.695, 4.54, 10.12], [3.849, 4.539, 10.121], [3.846, 6.991, 10.122], [7.693, 6.99, 10.121], [3.876, 0.002, 12.27], [0.028, 3.819, 12.264], [0.03, 0.004, 12.269], [3.875, 3.821, 12.266], [1.952, 1.911, 12.51], [5.8, 1.911, 12.51], [1.953, 5.758, 12.566], [5.803, 5.758, 12.566], [0.029, 7.691, 15.074], [3.876, 7.692, 15.085], [0.028, 3.827, 15.074], [3.874, 3.826, 15.084], [1.952, 1.914, 15.02], [5.798, 1.914, 15.02], [1.953, 5.76, 15.052], [5.798, 5.759, 15.052], [1.956, 5.758, 17.708], [0.03, 7.677, 17.648], [1.955, 1.911, 17.678], [0.03, 3.839, 17.648], [5.797, 5.758, 17.708], [3.876, 7.677, 17.659], [5.797, 1.911, 17.678], [3.876, 3.838, 17.659], [0.031, 3.832, 20.26], [5.804, 5.758, 20.322], [0.03, 7.684, 20.261], [5.804, 1.912, 20.31], [3.877, 3.832, 20.291], [1.95, 5.758, 20.322], [3.877, 7.683, 20.291], [1.95, 1.911, 20.31]]}}, {"contact_face": "(100)", "contact_strains_percent": [2.3, 2.3], "area_angstrom2": 74.0, "formula": "P30Sc30Si80", "electron_barrier_eV": 0.36, "hole_barrier_eV": 0.76, "interface_energy_J_per_m2": 1.26, "k_mesh": [4, 4, 1], "largest_force_eV_per_angstrom": 0.025, "relaxation_settled": true, "thickest_mixed_layer_angstrom": 0.0, "contact_atoms": 60, "contact_atoms_over_3.6_angstrom_from_the_semiconductors": 42, "structure_from_the_learned_potential": {"lattice_angstrom": [[3.846, 7.693, 0.0], [-7.693, 3.846, 0.0], [-0.386, 3.058, 38.002]], "species": ["P", "P", "P", "P", "P", "Sc", "Sc", "Sc", "Sc", "Sc", "Sc", "Sc", "Sc", "Sc", "Sc", "P", "P", "P", "P", "P", "Si", "Si", "Si", "Si", "Si", "Si", "Si", "Si", "Si", "Si", "Si", "Si", "Si", "Si", "Si", "Si", "Si", "Si", "Si", "Si", "Si", "Si", "Si", "Si", "Si", "Si", "Si", "Si", "Si", "Si", "Si", "Si", "Si", "Si", "Si", "Si", "Si", "Si", "Si", "Si", "Si", "Si", "Si", "Si", "Si", "Si", "Si", "Si", "Si", "Si", "Si", "Si", "Si", "Si", "Si", "Si", "Si", "Si", "Si", "Si", "Si", "Si", "Si", "Si", "Si", "Si", "Si", "Si", "Si", "Si", "Si", "Si", "Si", "Si", "Si", "Si", "Si", "Si", "Si", "Si", "P", "P", "P", "P", "P", "Sc", "Sc", "Sc", "Sc", "Sc", "Sc", "Sc", "Sc", "Sc", "Sc", "P", "P", "P", "P", "P", "Sc", "P", "Sc", "P", "Sc", "P", "Sc", "P", "Sc", "P", "Sc", "P", "Sc", "P", "Sc", "P", "Sc", "P", "Sc", "P"], "cartesian_positions_angstrom": [[-0.701, 8.042, -15.078], [-6.822, 3.455, -15.068], [-1.475, 2.682, -15.056], [1.628, 4.967, -15.059], [-3.772, 5.74, -15.042], [2.007, 7.67, -15.062], [-3.384, 8.442, -15.058], [-1.043, 5.348, -15.05], [-6.492, 6.157, -15.04], [-4.151, 3.025, -15.032], [-6.892, 3.464, -12.545], [-0.601, 8.0, -12.521], [-1.536, 2.593, -12.498], [-3.775, 5.723, -12.482], [1.683, 5.076, -12.491], [2.053, 7.659, -12.41], [-3.353, 8.509, -12.308], [-1.0, 5.35, -12.237], [1.128, 2.305, -12.216], [-4.189, 3.065, -12.191], [-0.084, 9.394, -10.307], [-0.169, 5.032, -10.103], [0.18, 2.654, -10.101], [-3.774, 8.645, -10.056], [-3.824, 6.266, -9.899], [1.908, 5.666, -9.044], [-1.92, 1.97, -9.041], [-1.919, 9.582, -8.861], [-1.916, 5.741, -8.683], [-5.755, 5.854, -8.682], [1.957, 7.674, -7.699], [-5.837, 3.826, -7.502], [-1.969, 3.769, -7.456], [-1.815, 7.711, -7.416], [1.906, 3.927, -7.388], [0.113, 7.699, -6.139], [-3.9, 3.825, -6.125], [-3.803, 7.708, -6.106], [-7.748, 3.838, -6.162], [-0.039, 3.851, -6.088], [0.0, 9.616, -4.76], [-3.846, 5.77, -4.76], [-3.846, 9.616, -4.76], [0.0, 1.923, -4.76], [0.0, 5.77, -4.76], [1.923, 5.77, -3.4], [-1.923, 1.923, -3.4], [-1.923, 5.77, -3.4], [-1.923, 9.616, -3.4], [-5.77, 5.77, -3.4], [1.923, 7.693, -2.04], [-1.923, 3.846, -2.04], [-1.923, 7.693, -2.04], [-5.77, 3.846, -2.04], [-5.77, 7.693, -2.04], [-3.846, 7.693, -0.68], [-7.693, 3.846, -0.68], [0.0, 3.846, -0.68], [0.0, 7.693, -0.68], [-3.846, 3.846, -0.68], [-3.846, 9.616, 0.68], [0.0, 1.923, 0.68], [0.0, 5.77, 0.68], [0.0, 9.616, 0.68], [-3.846, 5.77, 0.68], [-1.923, 5.77, 2.04], [-1.923, 9.616, 2.04], [-5.77, 5.77, 2.04], [1.923, 5.77, 2.04], [-1.923, 1.923, 2.04], [-1.923, 7.693, 3.4], [-5.77, 3.846, 3.4], [-5.77, 7.693, 3.4], [1.923, 7.693, 3.4], [-1.923, 3.846, 3.4], [0.0, 3.846, 4.76], [0.0, 7.693, 4.76], [-3.846, 3.846, 4.76], [-3.846, 7.693, 4.76], [-3.846, 11.539, 4.76], [-0.055, 5.759, 6.163], [-0.045, 9.619, 6.086], [-3.738, 5.774, 6.138], [-3.902, 9.593, 6.125], [0.038, 1.938, 6.104], [-1.948, 2.001, 7.384], [-5.667, 5.783, 7.413], [-1.973, 9.529, 7.458], [1.855, 5.744, 7.501], [-1.893, 5.742, 7.695], [1.935, 7.772, 8.675], [-5.768, 3.813, 8.677], [1.922, 3.805, 8.86], [-1.925, 7.728, 9.042], [-1.944, 3.737, 9.042], [0.018, 0.486, 9.895], [0.067, 2.866, 10.05], [0.177, 8.414, 10.095], [-4.022, 3.099, 10.096], [-3.936, 7.459, 10.302], [-4.197, 8.818, 12.186], [1.119, 8.055, 12.208], [-4.853, 3.409, 12.23], [0.489, 2.721, 12.301], [-1.8, 5.72, 12.401], [-2.168, 3.136, 12.479], [-3.78, 11.476, 12.476], [-1.542, 8.346, 12.496], [-4.453, 6.06, 12.514], [0.794, 5.37, 12.536], [-4.157, 8.776, 15.028], [1.193, 8.061, 15.031], [-4.895, 3.406, 15.04], [0.458, 2.654, 15.047], [-1.843, 5.727, 15.053], [-3.778, 11.49, 15.033], [-2.223, 3.025, 15.045], [-1.482, 8.433, 15.054], [0.867, 5.36, 15.062], [-4.551, 6.101, 15.071], [-1.464, 8.421, 17.697], [-4.925, 3.42, 17.656], [-7.617, 3.803, 17.686], [0.462, 2.651, 17.662], [-2.227, 3.036, 17.685], [-1.843, 5.728, 17.682], [-4.536, 6.113, 17.703], [-4.154, 8.806, 17.662], [0.85, 5.347, 17.699], [1.229, 8.037, 17.655], [-4.921, 3.42, 20.294], [-4.538, 6.113, 20.341], [0.466, 2.654, 20.299], [0.847, 5.345, 20.341], [-1.848, 5.729, 20.309], [-1.461, 8.421, 20.335], [-4.153, 8.804, 20.307], [-7.616, 3.804, 20.327], [1.236, 8.037, 20.3], [-2.228, 3.034, 20.314]]}, "structure_relaxed_in_r2scan": {"lattice_angstrom": [[3.846, 7.693, 0.0], [-7.693, 3.846, 0.0], [-0.39, 3.06, 37.975]], "species": ["P", "P", "P", "P", "P", "Sc", "Sc", "Sc", "Sc", "Sc", "Sc", "Sc", "Sc", "Sc", "Sc", "P", "P", "P", "P", "P", "Si", "Si", "Si", "Si", "Si", "Si", "Si", "Si", "Si", "Si", "Si", "Si", "Si", "Si", "Si", "Si", "Si", "Si", "Si", "Si", "Si", "Si", "Si", "Si", "Si", "Si", "Si", "Si", "Si", "Si", "Si", "Si", "Si", "Si", "Si", "Si", "Si", "Si", "Si", "Si", "Si", "Si", "Si", "Si", "Si", "Si", "Si", "Si", "Si", "Si", "Si", "Si", "Si", "Si", "Si", "Si", "Si", "Si", "Si", "Si", "Si", "Si", "Si", "Si", "Si", "Si", "Si", "Si", "Si", "Si", "Si", "Si", "Si", "Si", "Si", "Si", "Si", "Si", "Si", "Si", "P", "P", "P", "P", "P", "Sc", "Sc", "Sc", "Sc", "Sc", "Sc", "Sc", "Sc", "Sc", "Sc", "P", "P", "P", "P", "P", "Sc", "P", "Sc", "P", "Sc", "P", "Sc", "P", "Sc", "P", "Sc", "P", "Sc", "P", "Sc", "P", "Sc", "P", "Sc", "P"], "cartesian_positions_angstrom": [[-0.697, 8.043, -15.06], [-6.827, 3.446, -15.04], [-1.464, 2.68, -15.037], [1.625, 4.969, -15.034], [-3.765, 5.739, -15.024], [2.004, 7.669, -15.073], [-3.391, 8.432, -15.084], [-1.051, 5.358, -15.078], [-6.478, 6.141, -15.062], [-4.153, 3.029, -15.043], [-6.882, 3.469, -12.536], [-0.598, 8.007, -12.527], [-1.516, 2.611, -12.512], [-3.786, 5.744, -12.489], [1.686, 5.07, -12.496], [2.052, 7.668, -12.375], [-3.352, 8.515, -12.302], [-1.014, 5.359, -12.224], [1.156, 2.306, -12.208], [-4.168, 3.064, -12.186], [-0.08, 9.392, -10.299], [-0.176, 5.032, -10.084], [0.18, 2.642, -10.082], [-3.768, 8.627, -10.04], [-3.825, 6.247, -9.884], [1.913, 5.659, -9.032], [-1.928, 1.968, -9.032], [-1.918, 9.586, -8.859], [-1.917, 5.744, -8.673], [-5.754, 5.836, -8.671], [1.953, 7.672, -7.689], [-5.837, 3.814, -7.487], [-1.968, 3.768, -7.453], [-1.817, 7.713, -7.415], [1.899, 3.913, -7.387], [0.108, 7.701, -6.134], [-3.898, 3.824, -6.121], [-3.808, 7.708, -6.112], [-7.748, 3.838, -6.155], [-0.042, 3.85, -6.088], [0.0, 9.616, -4.76], [-3.846, 5.77, -4.76], [-3.846, 9.616, -4.76], [0.0, 1.923, -4.76], [0.0, 5.77, -4.76], [1.923, 5.77, -3.4], [-1.923, 1.923, -3.4], [-1.923, 5.77, -3.4], [-1.923, 9.616, -3.4], [-5.77, 5.77, -3.4], [1.923, 7.693, -2.04], [-1.923, 3.846, -2.04], [-1.923, 7.693, -2.04], [-5.77, 3.846, -2.04], [-5.77, 7.693, -2.04], [-3.846, 7.693, -0.68], [-7.693, 3.846, -0.68], [0.0, 3.846, -0.68], [0.0, 7.693, -0.68], [-3.846, 3.846, -0.68], [-3.846, 9.616, 0.68], [0.0, 1.923, 0.68], [0.0, 5.77, 0.68], [0.0, 9.616, 0.68], [-3.846, 5.77, 0.68], [-1.923, 5.77, 2.04], [-1.923, 9.616, 2.04], [-5.77, 5.77, 2.04], [1.923, 5.77, 2.04], [-1.923, 1.923, 2.04], [-1.923, 7.693, 3.4], [-5.77, 3.846, 3.4], [-5.77, 7.693, 3.4], [1.923, 7.693, 3.4], [-1.923, 3.846, 3.4], [0.0, 3.846, 4.76], [0.0, 7.693, 4.76], [-3.846, 3.846, 4.76], [-3.846, 7.693, 4.76], [-3.846, 11.539, 4.76], [-0.057, 5.76, 6.155], [-0.044, 9.619, 6.088], [-3.74, 5.777, 6.134], [-3.9, 9.593, 6.122], [0.036, 1.938, 6.112], [-1.95, 1.987, 7.388], [-5.666, 5.786, 7.415], [-1.971, 9.533, 7.454], [1.854, 5.734, 7.488], [-1.896, 5.746, 7.69], [1.936, 7.755, 8.67], [-5.766, 3.816, 8.673], [1.925, 3.812, 8.86], [-1.934, 7.732, 9.033], [-1.938, 3.731, 9.033], [0.018, 0.473, 9.884], [0.074, 2.852, 10.04], [0.177, 8.402, 10.082], [-4.026, 3.1, 10.085], [-3.931, 7.458, 10.3], [-4.174, 8.818, 12.189], [1.148, 8.06, 12.206], [-4.866, 3.422, 12.225], [0.489, 2.73, 12.304], [-1.8, 5.731, 12.376], [-2.167, 3.132, 12.493], [-3.792, 11.496, 12.488], [-1.522, 8.367, 12.517], [-4.45, 6.071, 12.528], [0.805, 5.377, 12.539], [-4.157, 8.782, 15.053], [1.206, 8.048, 15.068], [-4.906, 3.419, 15.076], [0.452, 2.646, 15.08], [-1.847, 5.731, 15.074], [-3.772, 11.494, 15.023], [-2.228, 3.03, 15.032], [-1.47, 8.434, 15.042], [0.86, 5.354, 15.044], [-4.55, 6.104, 15.063], [-1.466, 8.422, 17.699], [-4.923, 3.42, 17.656], [-7.621, 3.801, 17.686], [0.461, 2.654, 17.662], [-2.229, 3.038, 17.686], [-1.843, 5.729, 17.67], [-4.54, 6.119, 17.708], [-4.154, 8.806, 17.657], [0.85, 5.347, 17.704], [1.229, 8.037, 17.656], [-4.926, 3.425, 20.272], [-4.538, 6.113, 20.331], [0.463, 2.653, 20.28], [0.845, 5.345, 20.325], [-1.849, 5.728, 20.288], [-1.461, 8.42, 20.318], [-4.156, 8.804, 20.288], [-7.617, 3.808, 20.31], [1.234, 8.039, 20.282], [-2.228, 3.036, 20.307]]}}, {"contact_face": "(110)", "contact_strains_percent": [2.3, -3.6], "area_angstrom2": 59.2, "formula": "P18Sc23Si67", "electron_barrier_eV": 0.43, "hole_barrier_eV": 0.69, "interface_energy_J_per_m2": 1.31, "rough_electron_barriers_at_the_semiconductors_upper_and_lower_faces_from_the_field_in_its_middle_eV": [0.26, 0.6], "k_mesh": [6, 4, 1], "largest_force_eV_per_angstrom": 0.092, "relaxation_settled": true, "thickest_mixed_layer_angstrom": 0.0, "contact_atoms": 41, "contact_atoms_over_3.6_angstrom_from_the_semiconductors": 29, "structure_from_the_learned_potential": {"lattice_angstrom": [[3.846, 3.846, 0.0], [-7.693, 7.693, 0.0], [-2.868, 3.321, 36.155]], "species": ["Sc", "Sc", "Sc", "P", "P", "P", "Sc", "Sc", "Sc", "Si", "Si", "Si", "Si", "Si", "Si", "Si", "Si", "Si", "Si", "Si", "Si", "Si", "Si", "Si", "Si", "Si", "Si", "Si", "Si", "Si", "Si", "Si", "Si", "Si", "Si", "Si", "Si", "Si", "Si", "Si", "Si", "Si", "Si", "Si", "Si", "Si", "Si", "Si", "Si", "Si", "Si", "Si", "Si", "Si", "Si", "Si", "Si", "Si", "Si", "Si", "Si", "Si", "Si", "Si", "Si", "Si", "Si", "Si", "Si", "Si", "Si", "Si", "Si", "Si", "Si", "Si", "Sc", "Sc", "P", "Sc", "Sc", "P", "P", "Sc", "P", "Sc", "P", "Sc", "Sc", "P", "Sc", "P", "Sc", "P", "Sc", "P", "Sc", "P", "Sc", "P", "Sc", "P", "Sc", "P", "Sc", "P", "Sc", "P"], "cartesian_positions_angstrom": [[-3.828, 7.478, -14.201], [1.264, 2.537, -14.035], [-1.338, 4.896, -14.078], [0.598, 6.83, -14.086], [-1.945, 9.451, -14.056], [3.245, 4.365, -14.005], [-0.735, 8.012, -12.264], [-6.796, 7.16, -12.207], [1.924, 5.652, -12.188], [-2.687, 6.146, -12.085], [-0.043, 3.794, -11.709], [-4.141, 7.976, -11.498], [-0.126, 5.864, -10.394], [0.1, 1.754, -10.371], [-3.878, 5.979, -10.089], [-3.878, 9.824, -10.067], [1.917, 5.747, -9.005], [-1.899, 5.791, -8.829], [1.867, 1.93, -8.817], [-1.959, 9.598, -8.775], [-1.907, 3.808, -7.557], [1.887, 3.886, -7.521], [-5.774, 7.704, -7.449], [-1.882, 7.675, -7.432], [-0.03, 0.001, -6.13], [-0.013, 3.85, -6.14], [0.05, 7.687, -6.122], [-3.838, 7.696, -6.112], [0.0, 1.923, -4.76], [0.0, 5.77, -4.76], [-3.846, 5.77, -4.76], [-3.846, 9.616, -4.76], [-5.77, 5.77, -3.4], [1.923, 1.923, -3.4], [-1.923, 1.923, -3.4], [-1.923, 5.77, -3.4], [-5.77, 7.693, -2.04], [1.923, 3.846, -2.04], [-1.923, 3.846, -2.04], [-1.923, 7.693, -2.04], [0.0, 7.693, -0.68], [-3.846, 7.693, -0.68], [0.0, 0.0, -0.68], [0.0, 3.846, -0.68], [-3.846, 5.77, 0.68], [-3.846, 9.616, 0.68], [0.0, 1.923, 0.68], [0.0, 5.77, 0.68], [-1.923, 1.923, 2.04], [-1.923, 5.77, 2.04], [-1.923, 9.616, 2.04], [-5.77, 9.616, 2.04], [-1.923, 3.846, 3.4], [-1.923, 7.693, 3.4], [-5.77, 7.693, 3.4], [1.923, 3.846, 3.4], [0.0, 0.0, 4.76], [0.0, 3.846, 4.76], [-3.846, 3.846, 4.76], [-3.846, 7.693, 4.76], [0.004, 1.923, 6.148], [-0.038, 5.772, 6.114], [-3.813, 5.772, 6.145], [-3.831, 9.608, 6.084], [-1.927, 9.6, 7.434], [1.862, 5.712, 7.462], [1.989, 2.005, 7.485], [-1.899, 5.81, 7.564], [-5.927, 7.728, 8.691], [-1.949, 3.752, 8.838], [1.866, 3.858, 8.939], [-1.988, 7.81, 8.976], [-0.095, 0.66, 10.158], [-0.036, 3.206, 10.196], [-3.788, 3.888, 10.318], [-6.125, 6.652, 10.708], [-1.78, 5.767, 10.744], [-4.096, 8.432, 10.887], [-0.271, 4.236, 12.263], [-2.354, 2.496, 12.533], [-4.76, 5.17, 12.652], [-2.84, 7.066, 12.658], [-5.411, 9.623, 12.675], [-7.322, 7.665, 12.847], [-3.512, 3.761, 14.435], [0.974, 3.145, 14.467], [-1.022, 1.289, 14.48], [-1.612, 5.694, 14.477], [-4.145, 8.323, 14.56], [-6.032, 6.36, 14.585], [-4.769, 5.056, 16.422], [-0.319, 4.44, 16.369], [-7.374, 7.663, 16.432], [-2.839, 6.975, 16.391], [-2.25, 2.525, 16.404], [-5.455, 9.59, 16.426], [-4.141, 8.269, 18.28], [-3.504, 3.794, 18.318], [0.955, 3.176, 18.302], [-6.072, 6.352, 18.296], [-1.579, 5.716, 18.298], [-0.967, 1.249, 18.306], [-7.37, 7.633, 20.178], [-2.858, 6.996, 20.221], [-2.225, 2.531, 20.225], [-5.425, 9.527, 20.16], [-4.787, 5.086, 20.197], [-0.333, 4.492, 20.254]]}, "structure_relaxed_in_r2scan": {"lattice_angstrom": [[3.846, 3.846, 0.0], [-7.693, 7.693, 0.0], [-2.82, 3.324, 36.117]], "species": ["Sc", "Sc", "Sc", "P", "P", "P", "Sc", "Sc", "Sc", "Si", "Si", "Si", "Si", "Si", "Si", "Si", "Si", "Si", "Si", "Si", "Si", "Si", "Si", "Si", "Si", "Si", "Si", "Si", "Si", "Si", "Si", "Si", "Si", "Si", "Si", "Si", "Si", "Si", "Si", "Si", "Si", "Si", "Si", "Si", "Si", "Si", "Si", "Si", "Si", "Si", "Si", "Si", "Si", "Si", "Si", "Si", "Si", "Si", "Si", "Si", "Si", "Si", "Si", "Si", "Si", "Si", "Si", "Si", "Si", "Si", "Si", "Si", "Si", "Si", "Si", "Si", "Sc", "Sc", "P", "Sc", "Sc", "P", "P", "Sc", "P", "Sc", "P", "Sc", "Sc", "P", "Sc", "P", "Sc", "P", "Sc", "P", "Sc", "P", "Sc", "P", "Sc", "P", "Sc", "P", "Sc", "P", "Sc", "P"], "cartesian_positions_angstrom": [[-3.896, 7.474, -14.202], [1.227, 2.534, -14.051], [-1.368, 4.898, -14.082], [0.555, 6.837, -14.032], [-2.006, 9.437, -14.033], [3.2, 4.386, -13.986], [-0.781, 8.034, -12.237], [-6.881, 7.141, -12.194], [1.911, 5.676, -12.167], [-2.755, 6.173, -12.089], [-0.04, 3.799, -11.67], [-4.208, 8.008, -11.501], [-0.118, 5.878, -10.371], [0.102, 1.744, -10.365], [-3.834, 6.074, -10.046], [-3.883, 9.843, -10.032], [1.92, 5.737, -9.007], [-1.87, 5.79, -8.793], [1.862, 1.913, -8.805], [-1.947, 9.565, -8.788], [-1.902, 3.79, -7.551], [1.897, 3.88, -7.518], [-5.763, 7.682, -7.457], [-1.861, 7.671, -7.411], [-0.022, -0.006, -6.133], [-0.006, 3.849, -6.138], [0.064, 7.689, -6.112], [-3.831, 7.694, -6.111], [0.0, 1.923, -4.76], [0.0, 5.77, -4.76], [-3.846, 5.77, -4.76], [-3.846, 9.616, -4.76], [-5.77, 5.77, -3.4], [1.923, 1.923, -3.4], [-1.923, 1.923, -3.4], [-1.923, 5.77, -3.4], [-5.77, 7.693, -2.04], [1.923, 3.846, -2.04], [-1.923, 3.846, -2.04], [-1.923, 7.693, -2.04], [0.0, 7.693, -0.68], [-3.846, 7.693, -0.68], [0.0, 0.0, -0.68], [0.0, 3.846, -0.68], [-3.846, 5.77, 0.68], [-3.846, 9.616, 0.68], [0.0, 1.923, 0.68], [0.0, 5.77, 0.68], [-1.923, 1.923, 2.04], [-1.923, 5.77, 2.04], [-1.923, 9.616, 2.04], [-5.77, 9.616, 2.04], [-1.923, 3.846, 3.4], [-1.923, 7.693, 3.4], [-5.77, 7.693, 3.4], [1.923, 3.846, 3.4], [0.0, 0.0, 4.76], [0.0, 3.846, 4.76], [-3.846, 3.846, 4.76], [-3.846, 7.693, 4.76], [0.011, 1.923, 6.155], [-0.047, 5.776, 6.115], [-3.806, 5.77, 6.142], [-3.837, 9.607, 6.08], [-1.928, 9.592, 7.413], [1.862, 5.725, 7.454], [1.997, 2.005, 7.501], [-1.902, 5.828, 7.575], [-5.939, 7.7, 8.683], [-1.961, 3.764, 8.833], [1.859, 3.878, 8.932], [-2.019, 7.831, 8.981], [-0.113, 0.679, 10.174], [-0.04, 3.212, 10.202], [-3.807, 3.924, 10.3], [-6.16, 6.617, 10.695], [-1.782, 5.767, 10.746], [-4.127, 8.394, 10.89], [-0.274, 4.253, 12.251], [-2.341, 2.498, 12.553], [-4.755, 5.166, 12.685], [-2.831, 7.066, 12.64], [-5.416, 9.626, 12.66], [-7.323, 7.661, 12.856], [-3.506, 3.766, 14.434], [0.976, 3.144, 14.491], [-1.02, 1.292, 14.466], [-1.614, 5.707, 14.507], [-4.146, 8.33, 14.563], [-6.035, 6.365, 14.575], [-4.781, 5.062, 16.434], [-0.324, 4.439, 16.365], [-7.377, 7.67, 16.438], [-2.854, 6.98, 16.382], [-2.254, 2.523, 16.404], [-5.45, 9.594, 16.416], [-4.15, 8.277, 18.263], [-3.512, 3.793, 18.304], [0.956, 3.173, 18.28], [-6.075, 6.36, 18.29], [-1.59, 5.72, 18.282], [-0.969, 1.25, 18.296], [-7.389, 7.62, 20.159], [-2.86, 7.003, 20.198], [-2.228, 2.537, 20.201], [-5.438, 9.52, 20.157], [-4.794, 5.092, 20.171], [-0.334, 4.493, 20.232]]}}], "notes_on_the_results": {"notes": ["at electron barriers under 0.11 eV the Fermi level is inside r²SCAN's own conduction band, whose electrons may hold the barrier up", "the search could add or remove atoms at the chemical potentials given, as if from a reservoir, and the interface energy includes what that gained; had the two crystals been their only source, with pure elements left over, the same cells would give 1.64 J/m², or less if those elements reacted in turn"]}, "run_times": ["structure search with the learned potential PET-MAD, 3 runs (108 to 140 atoms): 680 to 686 s each on 16 vCPUs (AMD EPYC).", "r²SCAN relaxation in our DFT code, 3 runs (108 to 140 atoms): 56 to 72 s each on 16 vCPUs (AMD EPYC, Intel Xeon).", "r²SCAN single point in our DFT code (116 atoms): 467 s on 16 vCPUs (Intel Xeon).", "r²SCAN single point in our DFT code, 2 runs (108 to 140 atoms): 77 to 268 s each on 16 vCPUs (AMD EPYC, Intel Xeon)."]}